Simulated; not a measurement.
{"material": "amorphous SiO₂/largely crystalline HfO₂ with an oxide layer of 75% Nb and 25% Ca", "family": "dipole layers between amorphous silica and largely crystalline hafnia", "design": {"dopant": "Ca", "codopant": "Nb", "share": 75}, "added_cations_1e14_per_cm2": {"Ca": 1.81, "Nb": 5.44}, "method": "Learned potentials made this structure. NEP89 quenched the two films, and PET-MAD relaxed them, and then, with every mass set to 25 u, melted the middle of the stack at 5000 K, held it at 3200 K for 4.5 ps, cooled it to 1400 K in 9 ps and then to 100 K, and relaxed it. r²SCAN at 500 eV (PAW, Γ point, dipole correction) then relaxed it for up to 12 steps, towards 0.12 eV/Å. Atoms tagged 0 stayed where the potentials put them, and those tagged 2 moved as one body. The undoped stacks' and crystalline oxides' values were calculated beforehand in the DFT code, with the same PAW files. A threshold shift is the vacuum step of a blank, which is the same stack with a layer of HfO₂, less this stack's.", "check_against_measurements": "This method missed its check: for six elements, differences between mean shifts were 0.32 V off, where 0.25 was allowed and predicting no change gives 0.44. That supports a large change's direction, and not its size. The other quantities are unchecked. No measured shift was compared for Ca. No measured shift was compared for Nb.", "limits": "There is no silicon channel, gate metal or fixed charge, and the layer was put at the interface by hand. The potentials have no explicit long-range electrostatics. PET-MAD's energies favour large dipoles more than r²SCAN's do, so it probably exaggerates differences between layers. The slab's free faces can set its gap. The melt's height is fixed by an assumed volume for each oxide, which the added thickness mostly repeats.", "note": "This is one small glass. Its step scatters from glass to glass by 0.6 to 1.2 V, depending on the layer, so only the mean of many is a prediction. A state's shares are as the DFT code divides it among the atoms, and another division would give other shares.", "zero_of_the_shifts": "The blank only adds HfO₂ to HfO₂, which should shift nothing, yet its vacuum step lies 0.26 ± 0.05 V from that of the stack with no layer, for an unknown cause. So the zero of these shifts is unsure by about that much, and those from the blank were mostly more negative than the measured ones.", "threshold_shift_of_all_cells_V": {"mean": -0.289, "standard_error": 0.073, "cells": 126, "mean_from_the_stack_with_no_layer": -0.029}, "r2SCAN": {"vacuum_step_hafnia_less_silica_eV": -1.979, "slab_gap_eV": 3.481, "highest_filled_state_shares": {"O": 0.96, "Si": 0.02, "Hf": 0.01, "Ca": 0.0, "Nb": 0.01}, "lowest_empty_state_shares": {"O": 0.35, "Si": 0.01, "Hf": 0.08, "Ca": 0.0, "Nb": 0.56}, "threshold_shift_V": 0.683, "largest_force_left_eV_per_angstrom": 0.091, "dopants": {"Ca": {"effective_coordination_number": 5.4, "oxygen_bond_angstrom": 2.342, "share_of_its_oxygens_on_Si": 0.09, "share_of_its_oxygens_on_Hf": 0.82}, "Nb": {"effective_coordination_number": 4.79, "oxygen_bond_angstrom": 1.929, "share_of_its_oxygens_on_Si": 0.23, "share_of_its_oxygens_on_Hf": 0.65}}, "Si_O_Si_bridges": 43, "oxygens_on_one_Si": 10, "O_O_bonds": 0}, "structure_from_the_learned_potentials": {"cell_angstrom": [10.5, 10.5, 29.0], "elements": "O O Si O O O O Si O O O Si O O O Si O Si Si O O O O O O O Si O Si Si O O O Si O O Si O Si O Si O O O O Si O O Si O Si O O O O Si O O Si O O Si Si O O Si Si O Si Si O O O O Hf O O O O O O O O O Hf Hf O Hf Hf O O Hf O Hf O O O Hf O Hf Hf O O O O O O Hf Hf O O O Hf Hf O O Hf O Hf O O Hf O O O Hf O O O O Hf Hf O Hf O O O Hf O O O O Hf Hf O O Ca Nb Nb O O O O O O O Nb Nb O Ca O O O Nb O O O O Nb", "tags": "1000100110000110010010110010011010101111100110011111001110000100111100112212111222122212111221121121212122212211121212112222122111122211211121211111111111111111111111111", "positions_angstrom": [[6.372, 9.068, 9.708], [10.329, 9.98, 5.253], [3.38, 1.358, 5.956], [6.757, 5.049, 8.15], [0.415, 9.513, 9.923], [6.169, 8.656, 5.453], [4.841, 9.188, 7.635], [3.314, 8.455, 11.559], [2.84, 4.429, 11.236], [3.032, 5.545, 5.028], [8.821, 7.913, 5.329], [7.364, 7.682, 5.996], [7.902, 3.769, 6.181], [8.293, 7.558, 10.112], [3.355, 2.002, 10.25], [0.332, 0.782, 6.071], [10.494, 8.426, 7.361], [4.261, 2.036, 8.933], [10.331, 9.633, 8.45], [9.469, 2.91, 8.177], [9.317, 3.852, 10.757], [4.723, 3.605, 8.777], [5.009, 5.678, 10.206], [5.268, 0.794, 9.215], [10.488, 4.592, 6.473], [1.016, 7.548, 5.062], [10.27, 3.531, 9.495], [3.54, 8.05, 5.69], [9.413, 3.357, 6.616], [4.137, 5.41, 11.575], [10.285, 5.611, 14.245], [0.295, 0.471, 7.675], [0.924, 2.639, 10.194], [10.304, 8.426, 5.731], [3.726, 9.438, 12.756], [1.853, 0.997, 5.636], [0.38, 9.202, 11.518], [8.254, 5.866, 11.958], [2.293, 2.902, 11.036], [7.569, 3.605, 12.996], [1.074, 1.253, 13.277], [9.912, 2.078, 5.749], [6.963, 6.157, 5.692], [6.822, 3.923, 10.52], [0.676, 4.78, 8.919], [3.625, 4.202, 5.794], [1.872, 6.428, 7.193], [3.733, 6.928, 11.906], [7.712, 8.566, 9.0], [3.819, 9.078, 10.126], [5.861, 4.574, 9.406], [0.367, 0.128, 12.336], [3.558, 1.579, 7.563], [3.666, 2.724, 5.104], [2.245, 2.924, 16.243], [4.998, 9.682, 9.177], [1.707, 8.335, 11.639], [4.324, 0.111, 5.489], [2.386, 6.914, 5.71], [5.187, 4.408, 6.161], [7.48, 7.823, 7.596], [8.265, 7.471, 11.738], [4.714, 9.126, 6.034], [2.556, 3.998, 7.017], [9.682, 8.258, 12.126], [7.992, 4.321, 11.579], [5.152, 0.917, 15.507], [10.478, 0.489, 16.241], [6.7, 4.818, 6.538], [1.29, 4.928, 7.429], [3.55, 5.702, 17.807], [8.722, 9.787, 8.708], [6.431, 5.762, 23.908], [1.181, 8.516, 22.147], [3.404, 9.258, 14.673], [1.173, 5.788, 21.956], [1.496, 8.341, 14.542], [8.069, 9.642, 18.348], [6.46, 1.808, 19.574], [4.685, 8.518, 22.136], [4.684, 0.543, 21.951], [6.432, 0.512, 23.903], [4.398, 7.644, 19.407], [2.929, 5.763, 23.902], [9.934, 9.636, 22.445], [8.18, 1.799, 23.54], [2.935, 4.8, 20.195], [8.18, 7.048, 23.538], [1.183, 0.751, 19.852], [1.142, 2.09, 18.219], [6.062, 1.329, 16.77], [4.681, 1.8, 23.534], [4.68, 3.266, 22.145], [4.768, 0.77, 19.907], [8.644, 8.203, 14.864], [9.931, 8.2, 23.972], [4.52, 7.475, 14.679], [8.246, 0.615, 19.725], [6.429, 8.203, 23.959], [2.805, 3.597, 18.302], [4.681, 7.053, 23.529], [6.662, 6.819, 19.1], [6.429, 2.953, 23.969], [1.705, 10.186, 18.042], [1.177, 3.264, 22.144], [9.928, 5.759, 23.908], [8.187, 8.513, 22.147], [6.334, 8.679, 18.414], [9.926, 4.382, 22.438], [9.928, 2.951, 23.965], [6.397, 4.641, 20.404], [8.472, 1.849, 17.972], [8.132, 5.722, 19.855], [2.928, 4.384, 22.438], [10.095, 9.927, 20.187], [2.934, 8.202, 23.959], [0.702, 4.029, 15.066], [9.934, 0.51, 23.917], [9.889, 3.295, 18.525], [6.85, 6.017, 14.514], [2.928, 2.952, 23.965], [2.934, 9.635, 22.434], [8.187, 0.537, 21.96], [4.682, 5.788, 21.952], [9.903, 4.533, 20.326], [1.179, 1.799, 23.537], [2.936, 0.511, 23.901], [2.156, 5.508, 15.289], [6.414, 8.055, 16.543], [6.435, 9.845, 20.331], [6.666, 2.979, 17.802], [6.431, 4.384, 22.439], [8.178, 3.259, 22.145], [1.178, 7.05, 23.536], [3.63, 0.468, 16.069], [7.134, 3.502, 15.816], [8.178, 5.787, 21.956], [0.918, 5.97, 19.86], [1.047, 4.662, 18.363], [2.91, 9.955, 20.309], [1.176, 0.541, 21.956], [9.677, 6.958, 19.55], [6.438, 9.635, 22.434], [4.799, 5.621, 19.65], [3.177, 2.001, 19.584], [0.035, 7.162, 16.642], [10.132, 8.717, 18.17], [6.089, 3.969, 14.281], [3.094, 8.703, 18.554], [2.091, 2.24, 12.495], [4.896, 3.803, 18.391], [1.899, 0.523, 14.468], [4.693, 9.982, 18.362], [3.216, 8.211, 16.734], [9.985, 3.529, 16.437], [9.93, 1.897, 20.043], [6.729, 7.783, 14.633], [10.402, 7.39, 14.894], [4.817, 4.835, 15.545], [8.742, 1.784, 15.585], [4.977, 4.697, 12.772], [1.658, 7.689, 19.182], [5.485, 10.004, 14.78], [3.677, 6.213, 15.957], [7.091, 8.092, 12.667], [8.129, 4.386, 18.364], [0.083, 2.339, 14.032], [5.228, 2.217, 14.475], [1.67, 1.025, 16.489]]}, "structure_after_r2SCAN": {"cell_angstrom": [10.5, 10.5, 29.0], "elements": "O O Si O O O O Si O O O Si O O O Si O Si Si O O O O O O O Si O Si Si O O O Si O O Si O Si O Si O O O O Si O O Si O Si O O O O Si O O Si O O Si Si O O Si Si O Si Si O O O O Hf O O O O O O O O O Hf Hf O Hf Hf O O Hf O Hf O O O Hf O Hf Hf O O O O O O Hf Hf O O O Hf Hf O O Hf O Hf O O Hf O O O Hf O O O O Hf Hf O Hf O O O Hf O O O O Hf Hf O O Ca Nb Nb O O O O O O O Nb Nb O Ca O O O Nb O O O O Nb", "tags": "1000100110000110010010110010011010101111100110011111001110000100111100112212111222122212111221121121212122212211121212112222122111122211211121211111111111111111111111111", "positions_angstrom": [[6.404, 9.043, 9.713], [10.329, 9.98, 5.253], [3.38, 1.358, 5.956], [6.757, 5.049, 8.15], [0.462, 9.484, 9.894], [6.169, 8.656, 5.453], [4.841, 9.188, 7.635], [3.405, 8.393, 11.503], [2.917, 4.396, 11.194], [3.032, 5.545, 5.028], [8.821, 7.913, 5.329], [7.364, 7.682, 5.996], [7.902, 3.769, 6.181], [8.374, 7.54, 10.055], [3.44, 1.941, 10.248], [0.332, 0.782, 6.071], [10.494, 8.426, 7.361], [4.31, 2.016, 8.909], [10.331, 9.633, 8.45], [9.469, 2.91, 8.177], [9.412, 3.767, 10.758], [4.723, 3.605, 8.777], [5.097, 5.658, 10.212], [5.339, 0.786, 9.165], [10.488, 4.592, 6.473], [1.016, 7.548, 5.062], [10.329, 3.494, 9.468], [3.54, 8.05, 5.69], [9.413, 3.357, 6.616], [4.214, 5.362, 11.558], [10.487, 5.505, 14.092], [0.295, 0.471, 7.675], [1.023, 2.608, 10.111], [10.304, 8.426, 5.731], [3.859, 9.383, 12.677], [1.853, 0.997, 5.636], [0.478, 9.131, 11.468], [8.332, 5.815, 11.875], [2.372, 2.872, 10.982], [7.688, 3.537, 12.922], [1.21, 1.167, 13.214], [9.912, 2.078, 5.749], [6.963, 6.157, 5.692], [6.898, 3.861, 10.466], [0.687, 4.781, 8.92], [3.625, 4.202, 5.794], [1.872, 6.428, 7.193], [3.803, 6.874, 11.898], [7.739, 8.56, 8.991], [3.864, 9.048, 10.079], [5.899, 4.534, 9.4], [0.483, 0.045, 12.299], [3.558, 1.579, 7.563], [3.666, 2.724, 5.104], [2.471, 2.868, 16.087], [5.046, 9.676, 9.16], [1.804, 8.273, 11.569], [4.324, 0.111, 5.489], [2.386, 6.914, 5.71], [5.187, 4.408, 6.161], [7.48, 7.823, 7.596], [8.378, 7.416, 11.669], [4.714, 9.126, 6.034], [2.556, 3.998, 7.017], [9.806, 8.163, 12.074], [8.075, 4.267, 11.513], [5.371, 0.858, 15.419], [10.709, 0.413, 16.172], [6.7, 4.818, 6.538], [1.29, 4.928, 7.429], [3.785, 5.67, 17.698], [8.73, 9.801, 8.718], [6.739, 5.735, 23.759], [1.489, 8.489, 21.999], [3.592, 9.205, 14.588], [1.481, 5.762, 21.808], [1.706, 8.249, 14.432], [8.374, 9.589, 18.217], [6.743, 1.774, 19.444], [4.993, 8.491, 21.987], [4.992, 0.516, 21.802], [6.74, 0.485, 23.755], [4.708, 7.602, 19.252], [3.237, 5.737, 23.753], [10.242, 9.609, 22.296], [8.488, 1.772, 23.392], [3.229, 4.75, 20.066], [8.488, 7.021, 23.389], [1.466, 0.718, 19.716], [1.424, 2.061, 18.098], [6.317, 1.269, 16.657], [4.989, 1.774, 23.386], [4.988, 3.24, 21.997], [5.061, 0.736, 19.759], [8.846, 8.072, 14.742], [10.239, 8.174, 23.824], [4.712, 7.415, 14.58], [8.535, 0.575, 19.572], [6.737, 8.177, 23.811], [3.088, 3.562, 18.137], [4.989, 7.026, 23.381], [6.963, 6.78, 18.976], [6.737, 2.926, 23.82], [1.974, 10.147, 17.934], [1.485, 3.237, 21.996], [10.236, 5.732, 23.759], [8.495, 8.486, 21.999], [6.63, 8.637, 18.298], [10.234, 4.356, 22.289], [10.236, 2.924, 23.817], [6.697, 4.6, 20.257], [8.734, 1.811, 17.841], [8.434, 5.682, 19.704], [3.236, 4.357, 22.289], [10.391, 9.888, 20.057], [3.242, 8.176, 23.81], [0.922, 3.944, 14.908], [10.242, 0.484, 23.768], [10.17, 3.259, 18.379], [6.997, 5.946, 14.418], [3.236, 2.925, 23.816], [3.242, 9.609, 22.285], [8.495, 0.51, 21.811], [4.99, 5.761, 21.804], [10.205, 4.49, 20.18], [1.487, 1.773, 23.388], [3.244, 0.485, 23.753], [2.352, 5.444, 15.161], [6.63, 8.018, 16.44], [6.734, 9.812, 20.191], [6.94, 2.952, 17.67], [6.739, 4.358, 22.291], [8.486, 3.233, 21.996], [1.486, 7.023, 23.388], [3.844, 0.436, 15.987], [7.35, 3.453, 15.694], [8.486, 5.76, 21.807], [1.227, 5.916, 19.71], [1.335, 4.618, 18.211], [3.214, 9.913, 20.172], [1.484, 0.514, 21.807], [9.987, 6.905, 19.404], [6.746, 9.609, 22.286], [5.091, 5.58, 19.513], [3.471, 1.956, 19.427], [0.256, 7.073, 16.503], [10.435, 8.659, 18.035], [6.241, 3.903, 14.192], [3.386, 8.674, 18.433], [2.166, 2.225, 12.448], [5.174, 3.779, 18.254], [2.096, 0.448, 14.372], [4.986, 9.938, 18.225], [3.428, 8.172, 16.616], [10.237, 3.471, 16.306], [10.211, 1.856, 19.902], [6.917, 7.716, 14.533], [10.614, 7.279, 14.754], [5.001, 4.76, 15.493], [8.952, 1.701, 15.478], [5.068, 4.632, 12.732], [1.966, 7.648, 19.079], [5.678, 9.948, 14.682], [3.87, 6.158, 15.837], [7.22, 8.07, 12.593], [8.411, 4.347, 18.218], [0.203, 2.216, 13.973], [5.396, 2.161, 14.4], [1.896, 0.984, 16.38]]}, "run_times": ["melt and quench of 2 cells with the learned potential PET-MAD, 64 runs (169 atoms): 3,051 to 6,367 s each on 4 vCPUs (AMD EPYC).", "r²SCAN relaxation, 128 runs (169 atoms): 98 to 828 s each on 16 vCPUs (AMD EPYC, Intel Xeon).", "HSE06 single point, 3 runs (169 atoms): 492 to 898 s each on 16 vCPUs (AMD EPYC, Intel Xeon)."]}